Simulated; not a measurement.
{"formula": "Bi2MoO6", "space_group": "Pbca", "property": "Bader charges", "method": {"name": "r²SCAN, with Bader's analysis of the density", "program": "our DFT code", "known_error": "In our tests on over 100 crystals, our DFT code's and VASP's mean charges of an element differed by 0.01 e in the median, and by about 0.3 e at most, in perchlorates, where our DFT code's match a calculation with all the electrons."}, "notes": ["Sites are numbered by element in the order of the structure's list, and are given only where an element's atoms differ by 0.05 e or more.", "A Bader charge is not an oxidation state: in a salt it's usually smaller, and in an alloy it also counts how the atoms share the space.", "Our own script averages the atoms' charges, and gives any maximum of the density on a bond between two like atoms of a non-metal or metalloid to those atoms.", "The values leave out spin–orbit coupling."], "caution": "The crystal's structure or ground state is in some doubt; see the notes after the results.", "values": {"mean_charges_e": {"Bi": 2.01, "Mo": 2.89, "O": -1.15}, "charges_of_unlike_sites_e": {"O1": -1.13, "O2": -1.09, "O3": -1.23}, "mean_basin_volumes_Å3": {"Bi": 18.0, "Mo": 8.5, "O": 12.7}}, "structure": {"cell": {"a": 5.366, "b": 5.353, "c": 16.778}, "sites": [["Bi", "8c", 0.0207, 0.0619, 0.3272], ["Mo", "4a", 0, 0, 0], ["O", "8c", 0.0707, 0.5028, 0.3905], ["O", "8c", 0.2126, 0.7185, 0.0166], ["O", "8c", 0.2418, 0.705, 0.7503]], "relaxed_in": "r²SCAN", "starting_structure": "a calculated one from the Alexandria database"}, "ground_state": {"method": "r²SCAN", "program": "our DFT code", "energy_above_hull_meV_per_atom": 56, "magnetic_order": "none"}, "notes_on_the_results": {"notes": ["The remaining notes are on the crystal's structure and ground state.", "The crystal lies 56 meV per atom above another structure of this formula, a measured one (COD 9011351) in space group Pca2_1.", "The ground state's band edges weren't searched for again with spin–orbit coupling, so its gap with that may be too wide.", "In r²SCAN, a gap as narrow as this crystal's is often half the real one, or less."]}, "run_times": {"this_property": ["Our DFT code, r²SCAN single point with Bader charges (36 atoms, 100 k-points): 23 s on 16 vCPUs (AMD EPYC)."]}}